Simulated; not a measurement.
{"material": "amorphous Zr₀.₈Ta₀.₂O₂.₁ on 4H-SiC", "family": "amorphous insulators on GaN and silicon carbide", "design": {"channel": "4H-SiC", "host": "Zr", "guest": "Ta", "share": 0.2, "nitrogen": 0}, "what": "one periodic stack of amorphous Zr₀.₈Ta₀.₂O₂.₁ and 4H-SiC(0001), with two interfaces", "formula": "Ta6Zr24C120H24O75Si120", "method": "Quenched from the melt with the learned potential PET-MAD, and partly relaxed in r²SCAN with the channel's inner planes held. The barriers use this stack's line-up, HSE06 edges for the channel, and dielectric-dependent PBE0 edges for the vibrating glass. The channel is two mirrored halves, whose backs are capped with hydrogen and face each other across a gap.", "check_against_measurements": {"summary": "Barriers for holes were compared with 18 photoemission values from three groups, mostly of simple oxides on GaN. A change of insulator within one group's values was 0.63 eV off, against 1.03 eV for predicting no change, but among the metal oxides alone it was hardly better than predicting no change. Barriers for electrons failed the same check (1.6 eV off, no better than no change), and oxynitrides, the interface's own dipole and the other properties are unchecked.", "properties": {"barrier for holes": {"bar": "missed, with an error in a change of 0.63 eV, where 0.5 was allowed and predicting no change gives 1.03", "least_change_taken_as_resolved": "0.65 eV"}}, "failed": {"barrier for electrons": "an error in a change of 1.63 eV, against a bar of 0.50 and 1.60 for predicting no change"}}, "known_limit": "Against 12 measured cases on GaN and SiC, ten of this method's conduction edges were within about 0.8 eV, as often high as low. MgO's was about 3 eV too low, and that of an oxide of Al and Ti 1.5 eV too high. So a change in the barrier for electrons between insulators was no better than predicting none.", "caveats": ["By our own rule, a cell is partly crystallised if its cations' strongest Bragg peak is over half a perfect crystal's. Glassy ones have 0.15 to 0.4 of it, and some lie between.", "The hybrid's gaps of these glasses can miss those of real films by about 2 eV either way. Silica's is 9.9 eV against a measured 8.9 (Afanas'ev and Stesmans, 2000), and MgO's barriers on GaN are 2.3 eV for holes and 0.1 for electrons, against a measured 1.2 and 2.8 (Supardan and colleagues, 2019)."], "quench_ps": 13.8, "partly_crystallised": false, "strongest_bragg_peak_of_the_cations": 0.434, "barriers_ev": {"electrons": 0.379, "holes": 2.032}, "r2scan_gap_at_one_k_point_ev": 2.246, "largest_force_left_ev_angstrom": 0.54, "structure_from_learned_potential": {"lattice_angstrom": [[9.228, 5.328, 0.0], [-9.228, 5.328, 0.0], [0.0, 0.0, 43.638]], "sites_fractional": [["Si", 0.9991, 0.5032, 0.6279], ["Si", 0.164, 0.8366, 0.6251], ["Si", 0.0011, 0.004, 0.6304], ["Si", 0.164, 0.3346, 0.6293], ["Si", 0.3316, 0.6685, 0.6286], ["Si", 0.3309, 0.1664, 0.629], ["Si", 0.4969, 0.5015, 0.6287], ["Si", 0.6616, 0.8326, 0.6286], ["Si", 0.4973, 0.0014, 0.6275], ["Si", 0.6643, 0.3363, 0.6291], ["Si", 0.8359, 0.6667, 0.6299], ["Si", 0.8315, 0.1688, 0.628], ["C", 0.1659, 0.6687, 0.6133], ["C", 0.3322, 0.0024, 0.613], ["C", 0.1655, 0.1686, 0.6143], ["C", 0.331, 0.5009, 0.6143], ["C", 0.4974, 0.8339, 0.6132], ["C", 0.497, 0.3344, 0.6145], ["C", 0.6672, 0.6671, 0.6152], ["C", 0.8321, 0.0007, 0.615], ["C", 0.6656, 0.1697, 0.614], ["C", 0.8322, 0.5009, 0.6138], ["C", 0.9959, 0.8359, 0.6137], ["C", 0.9983, 0.3354, 0.6142], ["Si", 0.1667, 0.6668, 0.5702], ["Si", 0.3334, 0.0007, 0.57], ["Si", 0.1664, 0.167, 0.571], ["Si", 0.3329, 0.4998, 0.5708], ["Si", 0.4994, 0.8332, 0.5704], ["Si", 0.4992, 0.3335, 0.5709], ["Si", 0.6671, 0.6667, 0.5711], ["Si", 0.8334, 0.9999, 0.571], ["Si", 0.6668, 0.1675, 0.5706], ["Si", 0.833, 0.5001, 0.5706], ["Si", 0.9984, 0.8338, 0.5705], ["Si", 0.9996, 0.3336, 0.5706], ["C", 0.1667, 0.5, 0.556], ["C", 0.3333, 0.8333, 0.556], ["C", 0.1667, 1.0, 0.556], ["C", 0.3333, 0.3333, 0.556], ["C", 0.5, 0.6667, 0.556], ["C", 0.5, 0.1667, 0.556], ["C", 0.6667, 0.5, 0.556], ["C", 0.8333, 0.8333, 0.556], ["C", 0.6667, 1.0, 0.556], ["C", 0.8333, 0.3333, 0.556], ["C", 0.0, 0.6667, 0.556], ["C", 0.0, 0.1667, 0.556], ["Si", 0.1667, 0.5, 0.5126], ["Si", 0.3333, 0.8333, 0.5126], ["Si", 0.1667, 1.0, 0.5126], ["Si", 0.3333, 0.3333, 0.5126], ["Si", 0.5, 0.6667, 0.5126], ["Si", 0.5, 0.1667, 0.5126], ["Si", 0.6667, 0.5, 0.5126], ["Si", 0.8333, 0.8333, 0.5126], ["Si", 0.6667, 1.0, 0.5126], ["Si", 0.8333, 0.3333, 0.5126], ["Si", 0.0, 0.6667, 0.5126], ["Si", 0.0, 0.1667, 0.5126], ["C", 0.1667, 0.6667, 0.4981], ["C", 0.3333, 0.0, 0.4981], ["C", 0.1667, 0.1667, 0.4981], ["C", 0.3333, 0.5, 0.4981], ["C", 0.5, 0.8333, 0.4981], ["C", 0.5, 0.3333, 0.4981], ["C", 0.6667, 0.6667, 0.4981], ["C", 0.8333, 0.0, 0.4981], ["C", 0.6667, 0.1667, 0.4981], ["C", 0.8333, 0.5, 0.4981], ["C", 0.0, 0.8333, 0.4981], ["C", 0.0, 0.3333, 0.4981], ["Si", 0.1667, 0.6667, 0.4549], ["Si", 0.3333, 0.0, 0.4549], ["Si", 0.1667, 0.1667, 0.4549], ["Si", 0.3333, 0.5, 0.4549], ["Si", 0.5, 0.8333, 0.4549], ["Si", 0.5, 0.3333, 0.4549], ["Si", 0.6667, 0.6667, 0.4549], ["Si", 0.8333, 0.0, 0.4549], ["Si", 0.6667, 0.1667, 0.4549], ["Si", 0.8333, 0.5, 0.4549], ["Si", 0.0, 0.8333, 0.4549], ["Si", 0.0, 0.3333, 0.4549], ["C", 1.0, 0.5, 0.4406], ["C", 0.1667, 0.8333, 0.4406], ["C", 0.0, 0.0, 0.4406], ["C", 0.1667, 0.3333, 0.4406], ["C", 0.3333, 0.6667, 0.4406], ["C", 0.3333, 0.1667, 0.4406], ["C", 0.5, 0.5, 0.4406], ["C", 0.6667, 0.8333, 0.4406], ["C", 0.5, 1.0, 0.4406], ["C", 0.6667, 0.3333, 0.4406], ["C", 0.8333, 0.6667, 0.4406], ["C", 0.8333, 0.1667, 0.4406], ["Si", 1.0, 0.5, 0.3972], ["Si", 0.1667, 0.8333, 0.3972], ["Si", 0.0, 0.0, 0.3972], ["Si", 0.1667, 0.3333, 0.3972], ["Si", 0.3333, 0.6667, 0.3972], ["Si", 0.3333, 0.1667, 0.3972], ["Si", 0.5, 0.5, 0.3972], ["Si", 0.6667, 0.8333, 0.3972], ["Si", 0.5, 1.0, 0.3972], ["Si", 0.6667, 0.3333, 0.3972], ["Si", 0.8333, 0.6667, 0.3972], ["Si", 0.8333, 0.1667, 0.3972], ["C", 0.1667, 0.6667, 0.3827], ["C", 0.3333, 0.0, 0.3827], ["C", 0.1667, 0.1667, 0.3827], ["C", 0.3333, 0.5, 0.3827], ["C", 0.5, 0.8333, 0.3827], ["C", 0.5, 0.3333, 0.3827], ["C", 0.6667, 0.6667, 0.3827], ["C", 0.8333, 0.0, 0.3827], ["C", 0.6667, 0.1667, 0.3827], ["C", 0.8333, 0.5, 0.3827], ["C", 0.0, 0.8333, 0.3827], ["C", 0.0, 0.3333, 0.3827], ["H", 0.1667, 0.6667, 0.3582], ["H", 0.3333, 0.0, 0.3582], ["H", 0.1667, 0.1667, 0.3582], ["H", 0.3333, 0.5, 0.3582], ["H", 0.5, 0.8333, 0.3582], ["H", 0.5, 0.3333, 0.3582], ["H", 0.6667, 0.6667, 0.3582], ["H", 0.8333, 0.0, 0.3582], ["H", 0.6667, 0.1667, 0.3582], ["H", 0.8333, 0.5, 0.3582], ["H", 0.0, 0.8333, 0.3582], ["H", 0.0, 0.3333, 0.3582], ["Si", 0.0043, 0.5038, 0.9988], ["Si", 0.1677, 0.8357, 0.9997], ["Si", 0.0041, 0.0029, 0.0007], ["Si", 0.1665, 0.3364, 0.0002], ["Si", 0.3362, 0.6745, 0.9992], ["Si", 0.3334, 0.1691, 0.0012], ["Si", 0.501, 0.5026, 0.9992], ["Si", 0.668, 0.8356, 0.0018], ["Si", 0.5015, 0.0053, 0.0022], ["Si", 0.6695, 0.3355, 0.9979], ["Si", 0.8349, 0.6702, 0.0013], ["Si", 0.8345, 0.1655, 0.9992], ["C", 0.1689, 0.6702, 0.0142], ["C", 0.3327, 0.0023, 0.0147], ["C", 0.1683, 0.1707, 0.0152], ["C", 0.3349, 0.5047, 0.0133], ["C", 0.5018, 0.837, 0.0151], ["C", 0.5031, 0.3362, 0.0135], ["C", 0.6657, 0.6673, 0.0149], ["C", 0.8357, 0.0011, 0.0148], ["C", 0.6707, 0.1716, 0.014], ["C", 0.8351, 0.5011, 0.0132], ["C", 0.0027, 0.8359, 0.0148], ["C", 0.9995, 0.3346, 0.0137], ["Si", 0.167, 0.6672, 0.0574], ["Si", 0.3326, 0.0001, 0.0579], ["Si", 0.1668, 0.1674, 0.058], ["Si", 0.3337, 0.5011, 0.0572], ["Si", 0.4999, 0.8335, 0.058], ["Si", 0.501, 0.3341, 0.0573], ["Si", 0.666, 0.6664, 0.0579], ["Si", 0.8338, 0.0003, 0.0579], ["Si", 0.6679, 0.1683, 0.0575], ["Si", 0.8335, 0.4996, 0.0571], ["Si", 0.0007, 0.8338, 0.0579], ["Si", 0.9997, 0.3335, 0.0573], ["C", 0.1667, 0.5, 0.072], ["C", 0.3333, 0.8333, 0.072], ["C", 0.1667, 1.0, 0.072], ["C", 0.3333, 0.3333, 0.072], ["C", 0.5, 0.6667, 0.072], ["C", 0.5, 0.1667, 0.072], ["C", 0.6667, 0.5, 0.072], ["C", 0.8333, 0.8333, 0.072], ["C", 0.6667, 1.0, 0.072], ["C", 0.8333, 0.3333, 0.072], ["C", 0.0, 0.6667, 0.072], ["C", 0.0, 0.1667, 0.072], ["Si", 0.1667, 0.5, 0.1154], ["Si", 0.3333, 0.8333, 0.1154], ["Si", 0.1667, 1.0, 0.1154], ["Si", 0.3333, 0.3333, 0.1154], ["Si", 0.5, 0.6667, 0.1154], ["Si", 0.5, 0.1667, 0.1154], ["Si", 0.6667, 0.5, 0.1154], ["Si", 0.8333, 0.8333, 0.1154], ["Si", 0.6667, 1.0, 0.1154], ["Si", 0.8333, 0.3333, 0.1154], ["Si", 0.0, 0.6667, 0.1154], ["Si", 0.0, 0.1667, 0.1154], ["C", 0.1667, 0.6667, 0.1298], ["C", 0.3333, 0.0, 0.1298], ["C", 0.1667, 0.1667, 0.1298], ["C", 0.3333, 0.5, 0.1298], ["C", 0.5, 0.8333, 0.1298], ["C", 0.5, 0.3333, 0.1298], ["C", 0.6667, 0.6667, 0.1298], ["C", 0.8333, 0.0, 0.1298], ["C", 0.6667, 0.1667, 0.1298], ["C", 0.8333, 0.5, 0.1298], ["C", 0.0, 0.8333, 0.1298], ["C", 0.0, 0.3333, 0.1298], ["Si", 0.1667, 0.6667, 0.1731], ["Si", 0.3333, 0.0, 0.1731], ["Si", 0.1667, 0.1667, 0.1731], ["Si", 0.3333, 0.5, 0.1731], ["Si", 0.5, 0.8333, 0.1731], ["Si", 0.5, 0.3333, 0.1731], ["Si", 0.6667, 0.6667, 0.1731], ["Si", 0.8333, 0.0, 0.1731], ["Si", 0.6667, 0.1667, 0.1731], ["Si", 0.8333, 0.5, 0.1731], ["Si", 0.0, 0.8333, 0.1731], ["Si", 0.0, 0.3333, 0.1731], ["C", 1.0, 0.5, 0.1874], ["C", 0.1667, 0.8333, 0.1874], ["C", 0.0, 0.0, 0.1874], ["C", 0.1667, 0.3333, 0.1874], ["C", 0.3333, 0.6667, 0.1874], ["C", 0.3333, 0.1667, 0.1874], ["C", 0.5, 0.5, 0.1874], ["C", 0.6667, 0.8333, 0.1874], ["C", 0.5, 1.0, 0.1874], ["C", 0.6667, 0.3333, 0.1874], ["C", 0.8333, 0.6667, 0.1874], ["C", 0.8333, 0.1667, 0.1874], ["Si", 1.0, 0.5, 0.2308], ["Si", 0.1667, 0.8333, 0.2308], ["Si", 0.0, 0.0, 0.2308], ["Si", 0.1667, 0.3333, 0.2308], ["Si", 0.3333, 0.6667, 0.2308], ["Si", 0.3333, 0.1667, 0.2308], ["Si", 0.5, 0.5, 0.2308], ["Si", 0.6667, 0.8333, 0.2308], ["Si", 0.5, 1.0, 0.2308], ["Si", 0.6667, 0.3333, 0.2308], ["Si", 0.8333, 0.6667, 0.2308], ["Si", 0.8333, 0.1667, 0.2308], ["C", 0.1667, 0.6667, 0.2452], ["C", 0.3333, 0.0, 0.2452], ["C", 0.1667, 0.1667, 0.2452], ["C", 0.3333, 0.5, 0.2452], ["C", 0.5, 0.8333, 0.2452], ["C", 0.5, 0.3333, 0.2452], ["C", 0.6667, 0.6667, 0.2452], ["C", 0.8333, 0.0, 0.2452], ["C", 0.6667, 0.1667, 0.2452], ["C", 0.8333, 0.5, 0.2452], ["C", 0.0, 0.8333, 0.2452], ["C", 0.0, 0.3333, 0.2452], ["H", 0.1667, 0.6667, 0.2698], ["H", 0.3333, 0.0, 0.2698], ["H", 0.1667, 0.1667, 0.2698], ["H", 0.3333, 0.5, 0.2698], ["H", 0.5, 0.8333, 0.2698], ["H", 0.5, 0.3333, 0.2698], ["H", 0.6667, 0.6667, 0.2698], ["H", 0.8333, 0.0, 0.2698], ["H", 0.6667, 0.1667, 0.2698], ["H", 0.8333, 0.5, 0.2698], ["H", 0.0, 0.8333, 0.2698], ["H", 0.0, 0.3333, 0.2698], ["O", 0.7745, 0.6927, 0.7691], ["Zr", 0.5143, 0.2025, 0.8065], ["Zr", 0.6983, 0.6897, 0.9332], ["O", 0.2413, 0.9902, 0.8921], ["Zr", 0.6508, 0.997, 0.6918], ["Ta", 0.9568, 0.1468, 0.7963], ["O", 0.6612, 0.8324, 0.9636], ["Zr", 0.403, 0.9464, 0.742], ["O", 0.0163, 0.0092, 0.9634], ["O", 0.8178, 0.0118, 0.7189], ["O", 0.589, 0.8179, 0.7855], ["Zr", 0.3221, 0.2865, 0.7496], ["O", 0.9419, 0.2222, 0.8968], ["O", 0.1423, 0.1442, 0.912], ["O", 0.1682, 0.0393, 0.8305], ["O", 0.1482, 0.329, 0.6666], ["O", 0.0267, 0.7074, 0.9093], ["O", 0.2436, 0.3442, 0.858], ["O", 0.3147, 0.4946, 0.7341], ["O", 0.5048, 0.0064, 0.6646], ["Zr", 0.1838, 0.4884, 0.8511], ["O", 0.4994, 0.4989, 0.9608], ["O", 0.4149, 0.6664, 0.8493], ["O", 0.9929, 0.7969, 0.7182], ["O", 0.972, 0.3456, 0.8364], ["O", 0.4978, 0.377, 0.7253], ["O", 0.3323, 0.6638, 0.6661], ["O", 0.7019, 0.5303, 0.9107], ["O", 0.0058, 0.6035, 0.8405], ["Ta", 0.6392, 0.3187, 0.9159], ["O", 0.2372, 0.5708, 0.8063], ["O", 0.1353, 0.3014, 0.78], ["Ta", 0.1063, 0.8373, 0.8292], ["O", 0.1661, 0.8383, 0.9617], ["O", 0.8827, 0.8673, 0.9167], ["O", 0.8476, 0.6554, 0.6678], ["O", 0.6999, 0.2311, 0.834], ["O", 0.8114, 0.4896, 0.7244], ["Zr", 0.0882, 0.9108, 0.9265], ["O", 0.3432, 0.6994, 0.9614], ["Zr", 0.3151, 0.3133, 0.9367], ["O", 0.1477, 0.8379, 0.6625], ["O", 0.7363, 0.4921, 0.8355], ["O", 0.8339, 0.1472, 0.962], ["O", 0.5788, 0.9477, 0.8529], ["O", 0.796, 0.3801, 0.8895], ["O", 0.1721, 0.3354, 0.9626], ["O", 0.3602, 0.8286, 0.9074], ["O", 0.5035, 0.0111, 0.9653], ["O", 0.092, 0.6051, 0.7276], ["Zr", 0.0027, 0.1922, 0.6977], ["O", 0.577, 0.1171, 0.9056], ["O", 0.0161, 0.0191, 0.6684], ["Zr", 0.5289, 0.8905, 0.9356], ["O", 0.3938, 0.2782, 0.791], ["O", 0.9794, 0.3242, 0.7293], ["Zr", 0.2569, 0.1702, 0.8665], ["O", 0.1712, 0.5335, 0.8948], ["Zr", 0.9138, 0.081, 0.9276], ["Zr", 0.6565, 0.4935, 0.6962], ["O", 0.8301, 0.1611, 0.6664], ["Ta", 0.5816, 0.7762, 0.8729], ["O", 0.8896, 0.0727, 0.8371], ["Ta", 0.8504, 0.4206, 0.8177], ["Zr", 0.8458, 0.6103, 0.8724], ["O", 0.1437, 0.1586, 0.7215], ["O", 0.3079, 0.7475, 0.765], ["Zr", 0.7898, 0.3007, 0.7451], ["O", 0.7064, 0.9623, 0.9032], ["O", 0.3297, 0.1753, 0.9634], ["Zr", 0.1912, 0.0144, 0.6982], ["O", 0.9659, 0.8133, 0.8574], ["O", 0.0236, 0.5153, 0.9618], ["O", 0.6589, 0.3499, 0.6662], ["O", 0.9613, 0.4972, 0.7789], ["O", 0.3217, 0.1483, 0.6664], ["O", 0.8247, 0.1949, 0.7821], ["O", 0.3232, 0.0882, 0.7387], ["Zr", 0.9301, 0.6671, 0.7564], ["O", 0.2866, 0.8447, 0.8394], ["Zr", 0.4125, 0.7883, 0.8059], ["Zr", 0.1653, 0.5135, 0.7608], ["O", 0.6419, 0.8307, 0.666], ["Zr", 0.7956, 0.1534, 0.8639], ["Zr", 0.4172, 0.9857, 0.8741], ["O", 0.6946, 0.3465, 0.7829], ["Zr", 0.4466, 0.6338, 0.6993], ["O", 0.4503, 0.2978, 0.9049], ["O", 0.2528, 0.8566, 0.7096], ["O", 0.7011, 0.7047, 0.8681], ["O", 0.4513, 0.0045, 0.7895], ["O", 0.6171, 0.1201, 0.728], ["O", 0.4387, 0.1675, 0.8516], ["Ta", 0.0536, 0.682, 0.6929], ["O", 0.6692, 0.3316, 0.9593], ["O", 0.0106, 0.5245, 0.6655], ["O", 0.4996, 0.5127, 0.6669], ["O", 0.5173, 0.6932, 0.9124], ["Zr", 0.7214, 0.8331, 0.751], ["O", 0.9124, 0.9848, 0.7749], ["O", 0.641, 0.6723, 0.7164], ["Zr", 0.1599, 0.6437, 0.9289], ["O", 0.5149, 0.8327, 0.7217], ["O", 0.8278, 0.6796, 0.9646], ["O", 0.0719, 0.8008, 0.7882]]}, "structure_after_r2scan": {"lattice_angstrom": [[9.228, 5.328, 0.0], [-9.228, 5.328, 0.0], [0.0, 0.0, 43.638]], "sites_fractional": [["Si", 0.9964, 0.5023, 0.6272], ["Si", 0.1624, 0.8349, 0.6244], ["Si", 0.0002, 0.9997, 0.6299], ["Si", 0.1622, 0.3319, 0.6293], ["Si", 0.3259, 0.6669, 0.6289], ["Si", 0.3306, 0.1641, 0.6284], ["Si", 0.496, 0.4996, 0.6285], ["Si", 0.6574, 0.8274, 0.628], ["Si", 0.498, 0.0001, 0.6269], ["Si", 0.664, 0.3335, 0.6285], ["Si", 0.8276, 0.664, 0.6287], ["Si", 0.8303, 0.1653, 0.6281], ["C", 0.1638, 0.667, 0.6127], ["C", 0.3322, 0.0006, 0.6126], ["C", 0.1647, 0.1667, 0.6143], ["C", 0.3291, 0.5004, 0.6152], ["C", 0.4937, 0.8306, 0.6134], ["C", 0.4962, 0.3327, 0.6145], ["C", 0.6621, 0.6649, 0.6137], ["C", 0.83, 0.9968, 0.6152], ["C", 0.6658, 0.1678, 0.6137], ["C", 0.83, 0.4993, 0.6134], ["C", 0.9938, 0.8327, 0.6135], ["C", 0.9967, 0.3335, 0.6144], ["Si", 0.1666, 0.6665, 0.5698], ["Si", 0.3336, 0.0005, 0.5699], ["Si", 0.1663, 0.1666, 0.5709], ["Si", 0.3327, 0.5, 0.571], ["Si", 0.4984, 0.8322, 0.5704], ["Si", 0.4991, 0.3332, 0.5708], ["Si", 0.6659, 0.6663, 0.5705], ["Si", 0.8329, 0.999, 0.5711], ["Si", 0.667, 0.1673, 0.5705], ["Si", 0.8326, 0.4997, 0.5704], ["Si", 0.998, 0.8333, 0.5703], ["Si", 0.9991, 0.3331, 0.5707], ["C", 0.1667, 0.5, 0.556], ["C", 0.3333, 0.8333, 0.556], ["C", 0.1667, 1.0, 0.556], ["C", 0.3333, 0.3333, 0.556], ["C", 0.5, 0.6667, 0.556], ["C", 0.5, 0.1667, 0.556], ["C", 0.6667, 0.5, 0.556], ["C", 0.8333, 0.8333, 0.556], ["C", 0.6667, 1.0, 0.556], ["C", 0.8333, 0.3333, 0.556], ["C", 0.0, 0.6667, 0.556], ["C", 0.0, 0.1667, 0.556], ["Si", 0.1667, 0.5, 0.5126], ["Si", 0.3333, 0.8333, 0.5126], ["Si", 0.1667, 1.0, 0.5126], ["Si", 0.3333, 0.3333, 0.5126], ["Si", 0.5, 0.6667, 0.5126], ["Si", 0.5, 0.1667, 0.5126], ["Si", 0.6667, 0.5, 0.5126], ["Si", 0.8333, 0.8333, 0.5126], ["Si", 0.6667, 1.0, 0.5126], ["Si", 0.8333, 0.3333, 0.5126], ["Si", 0.0, 0.6667, 0.5126], ["Si", 0.0, 0.1667, 0.5126], ["C", 0.1667, 0.6667, 0.4981], ["C", 0.3333, 0.0, 0.4981], ["C", 0.1667, 0.1667, 0.4981], ["C", 0.3333, 0.5, 0.4981], ["C", 0.5, 0.8333, 0.4981], ["C", 0.5, 0.3333, 0.4981], ["C", 0.6667, 0.6667, 0.4981], ["C", 0.8333, 0.0, 0.4981], ["C", 0.6667, 0.1667, 0.4981], ["C", 0.8333, 0.5, 0.4981], ["C", 0.0, 0.8333, 0.4981], ["C", 0.0, 0.3333, 0.4981], ["Si", 0.1667, 0.6667, 0.4549], ["Si", 0.3333, 0.0, 0.4549], ["Si", 0.1667, 0.1667, 0.4549], ["Si", 0.3333, 0.5, 0.4549], ["Si", 0.5, 0.8333, 0.4549], ["Si", 0.5, 0.3333, 0.4549], ["Si", 0.6667, 0.6667, 0.4549], ["Si", 0.8333, 0.0, 0.4549], ["Si", 0.6667, 0.1667, 0.4549], ["Si", 0.8333, 0.5, 0.4549], ["Si", 0.0, 0.8333, 0.4549], ["Si", 0.0, 0.3333, 0.4549], ["C", 1.0, 0.5, 0.4406], ["C", 0.1667, 0.8333, 0.4406], ["C", 0.0, 0.0, 0.4406], ["C", 0.1667, 0.3333, 0.4406], ["C", 0.3333, 0.6667, 0.4406], ["C", 0.3333, 0.1667, 0.4406], ["C", 0.5, 0.5, 0.4406], ["C", 0.6667, 0.8333, 0.4406], ["C", 0.5, 1.0, 0.4406], ["C", 0.6667, 0.3333, 0.4406], ["C", 0.8333, 0.6667, 0.4406], ["C", 0.8333, 0.1667, 0.4406], ["Si", 1.0, 0.5, 0.3972], ["Si", 0.1667, 0.8333, 0.3972], ["Si", 0.0, 0.0, 0.3972], ["Si", 0.1667, 0.3333, 0.3972], ["Si", 0.3333, 0.6667, 0.3972], ["Si", 0.3333, 0.1667, 0.3972], ["Si", 0.5, 0.5, 0.3972], ["Si", 0.6667, 0.8333, 0.3972], ["Si", 0.5, 1.0, 0.3972], ["Si", 0.6667, 0.3333, 0.3972], ["Si", 0.8333, 0.6667, 0.3972], ["Si", 0.8333, 0.1667, 0.3972], ["C", 0.1667, 0.6667, 0.3827], ["C", 0.3333, 0.0, 0.3827], ["C", 0.1667, 0.1667, 0.3827], ["C", 0.3333, 0.5, 0.3827], ["C", 0.5, 0.8333, 0.3827], ["C", 0.5, 0.3333, 0.3827], ["C", 0.6667, 0.6667, 0.3827], ["C", 0.8333, 0.0, 0.3827], ["C", 0.6667, 0.1667, 0.3827], ["C", 0.8333, 0.5, 0.3827], ["C", 0.0, 0.8333, 0.3827], ["C", 0.0, 0.3333, 0.3827], ["H", 0.1667, 0.6667, 0.3582], ["H", 0.3333, 0.0, 0.3582], ["H", 0.1667, 0.1667, 0.3582], ["H", 0.3333, 0.5, 0.3582], ["H", 0.5, 0.8333, 0.3582], ["H", 0.5, 0.3333, 0.3582], ["H", 0.6667, 0.6667, 0.3582], ["H", 0.8333, 0.0, 0.3582], ["H", 0.6667, 0.1667, 0.3582], ["H", 0.8333, 0.5, 0.3582], ["H", 0.0, 0.8333, 0.3582], ["H", 0.0, 0.3333, 0.3582], ["Si", 0.0031, 0.5001, 0.9991], ["Si", 0.1671, 0.8327, 0.9993], ["Si", 0.0033, 0.9995, 0.0005], ["Si", 0.1659, 0.3332, 0.0003], ["Si", 0.3356, 0.6709, 0.9992], ["Si", 0.3334, 0.1666, 0.0012], ["Si", 0.5006, 0.4991, 0.9992], ["Si", 0.6681, 0.8332, 0.0011], ["Si", 0.5013, 0.002, 0.0018], ["Si", 0.6684, 0.3319, 0.9984], ["Si", 0.8358, 0.6672, 0.0012], ["Si", 0.8341, 0.1629, 0.999], ["C", 0.1684, 0.6676, 0.014], ["C", 0.3326, 0.9996, 0.0144], ["C", 0.1675, 0.1675, 0.015], ["C", 0.3347, 0.5019, 0.0132], ["C", 0.5018, 0.8342, 0.0148], ["C", 0.5027, 0.3337, 0.0137], ["C", 0.6662, 0.6652, 0.0143], ["C", 0.8354, 0.9986, 0.0144], ["C", 0.6699, 0.1682, 0.0139], ["C", 0.8345, 0.4985, 0.0133], ["C", 0.0026, 0.8333, 0.0147], ["C", 0.999, 0.3318, 0.0137], ["Si", 0.167, 0.6669, 0.0574], ["Si", 0.3325, 0.9995, 0.0578], ["Si", 0.1665, 0.1667, 0.0579], ["Si", 0.3336, 0.5006, 0.0572], ["Si", 0.5001, 0.833, 0.0579], ["Si", 0.5008, 0.3336, 0.0574], ["Si", 0.666, 0.6661, 0.0577], ["Si", 0.8337, 0.9998, 0.0577], ["Si", 0.6678, 0.1676, 0.0575], ["Si", 0.8334, 0.4991, 0.0572], ["Si", 0.0008, 0.8334, 0.0578], ["Si", 0.9995, 0.3328, 0.0573], ["C", 0.1667, 0.5, 0.072], ["C", 0.3333, 0.8333, 0.072], ["C", 0.1667, 1.0, 0.072], ["C", 0.3333, 0.3333, 0.072], ["C", 0.5, 0.6667, 0.072], ["C", 0.5, 0.1667, 0.072], ["C", 0.6667, 0.5, 0.072], ["C", 0.8333, 0.8333, 0.072], ["C", 0.6667, 1.0, 0.072], ["C", 0.8333, 0.3333, 0.072], ["C", 0.0, 0.6667, 0.072], ["C", 0.0, 0.1667, 0.072], ["Si", 0.1667, 0.5, 0.1154], ["Si", 0.3333, 0.8333, 0.1154], ["Si", 0.1667, 1.0, 0.1154], ["Si", 0.3333, 0.3333, 0.1154], ["Si", 0.5, 0.6667, 0.1154], ["Si", 0.5, 0.1667, 0.1154], ["Si", 0.6667, 0.5, 0.1154], ["Si", 0.8333, 0.8333, 0.1154], ["Si", 0.6667, 1.0, 0.1154], ["Si", 0.8333, 0.3333, 0.1154], ["Si", 0.0, 0.6667, 0.1154], ["Si", 0.0, 0.1667, 0.1154], ["C", 0.1667, 0.6667, 0.1298], ["C", 0.3333, 0.0, 0.1298], ["C", 0.1667, 0.1667, 0.1298], ["C", 0.3333, 0.5, 0.1298], ["C", 0.5, 0.8333, 0.1298], ["C", 0.5, 0.3333, 0.1298], ["C", 0.6667, 0.6667, 0.1298], ["C", 0.8333, 0.0, 0.1298], ["C", 0.6667, 0.1667, 0.1298], ["C", 0.8333, 0.5, 0.1298], ["C", 0.0, 0.8333, 0.1298], ["C", 0.0, 0.3333, 0.1298], ["Si", 0.1667, 0.6667, 0.1731], ["Si", 0.3333, 0.0, 0.1731], ["Si", 0.1667, 0.1667, 0.1731], ["Si", 0.3333, 0.5, 0.1731], ["Si", 0.5, 0.8333, 0.1731], ["Si", 0.5, 0.3333, 0.1731], ["Si", 0.6667, 0.6667, 0.1731], ["Si", 0.8333, 0.0, 0.1731], ["Si", 0.6667, 0.1667, 0.1731], ["Si", 0.8333, 0.5, 0.1731], ["Si", 0.0, 0.8333, 0.1731], ["Si", 0.0, 0.3333, 0.1731], ["C", 1.0, 0.5, 0.1874], ["C", 0.1667, 0.8333, 0.1874], ["C", 0.0, 0.0, 0.1874], ["C", 0.1667, 0.3333, 0.1874], ["C", 0.3333, 0.6667, 0.1874], ["C", 0.3333, 0.1667, 0.1874], ["C", 0.5, 0.5, 0.1874], ["C", 0.6667, 0.8333, 0.1874], ["C", 0.5, 1.0, 0.1874], ["C", 0.6667, 0.3333, 0.1874], ["C", 0.8333, 0.6667, 0.1874], ["C", 0.8333, 0.1667, 0.1874], ["Si", 1.0, 0.5, 0.2308], ["Si", 0.1667, 0.8333, 0.2308], ["Si", 0.0, 0.0, 0.2308], ["Si", 0.1667, 0.3333, 0.2308], ["Si", 0.3333, 0.6667, 0.2308], ["Si", 0.3333, 0.1667, 0.2308], ["Si", 0.5, 0.5, 0.2308], ["Si", 0.6667, 0.8333, 0.2308], ["Si", 0.5, 1.0, 0.2308], ["Si", 0.6667, 0.3333, 0.2308], ["Si", 0.8333, 0.6667, 0.2308], ["Si", 0.8333, 0.1667, 0.2308], ["C", 0.1667, 0.6667, 0.2452], ["C", 0.3333, 0.0, 0.2452], ["C", 0.1667, 0.1667, 0.2452], ["C", 0.3333, 0.5, 0.2452], ["C", 0.5, 0.8333, 0.2452], ["C", 0.5, 0.3333, 0.2452], ["C", 0.6667, 0.6667, 0.2452], ["C", 0.8333, 0.0, 0.2452], ["C", 0.6667, 0.1667, 0.2452], ["C", 0.8333, 0.5, 0.2452], ["C", 0.0, 0.8333, 0.2452], ["C", 0.0, 0.3333, 0.2452], ["H", 0.1667, 0.6667, 0.2698], ["H", 0.3333, 0.0, 0.2698], ["H", 0.1667, 0.1667, 0.2698], ["H", 0.3333, 0.5, 0.2698], ["H", 0.5, 0.8333, 0.2698], ["H", 0.5, 0.3333, 0.2698], ["H", 0.6667, 0.6667, 0.2698], ["H", 0.8333, 0.0, 0.2698], ["H", 0.6667, 0.1667, 0.2698], ["H", 0.8333, 0.5, 0.2698], ["H", 0.0, 0.8333, 0.2698], ["H", 0.0, 0.3333, 0.2698], ["O", 0.8046, 0.6947, 0.7629], ["Zr", 0.5293, 0.2049, 0.8077], ["Zr", 0.6944, 0.6724, 0.9341], ["O", 0.2208, 0.9693, 0.8879], ["Zr", 0.6513, 0.988, 0.6913], ["Ta", 0.97, 0.1358, 0.799], ["O", 0.6627, 0.8283, 0.9627], ["Zr", 0.4201, 0.9442, 0.7447], ["O", 0.0125, 0.0004, 0.963], ["O", 0.8208, 0.9961, 0.7179], ["O", 0.592, 0.8032, 0.7859], ["Zr", 0.3327, 0.2749, 0.7481], ["O", 0.9432, 0.2058, 0.8962], ["O", 0.1424, 0.1335, 0.9126], ["O", 0.1539, 0.0592, 0.8285], ["O", 0.1476, 0.3237, 0.6666], ["O", 0.0224, 0.6951, 0.9085], ["O", 0.2484, 0.3429, 0.8615], ["O", 0.3262, 0.4866, 0.7345], ["O", 0.5128, 0.0048, 0.6638], ["Zr", 0.1787, 0.4823, 0.8525], ["O", 0.5002, 0.4944, 0.9606], ["O", 0.4117, 0.6536, 0.851], ["O", 0.0307, 0.7708, 0.7136], ["O", 0.9857, 0.3074, 0.8335], ["O", 0.4996, 0.3667, 0.7224], ["O", 0.3083, 0.6628, 0.668], ["O", 0.6948, 0.5158, 0.9097], ["O", 0.0036, 0.5441, 0.8453], ["Ta", 0.6315, 0.3035, 0.9168], ["O", 0.2456, 0.5608, 0.8076], ["O", 0.1453, 0.2879, 0.78], ["Ta", 0.1194, 0.8677, 0.8257], ["O", 0.1642, 0.8317, 0.9611], ["O", 0.8767, 0.8557, 0.9157], ["O", 0.8118, 0.6489, 0.6655], ["O", 0.7084, 0.2114, 0.8348], ["O", 0.8127, 0.4701, 0.726], ["Zr", 0.0798, 0.8964, 0.9258], ["O", 0.3425, 0.6925, 0.9613], ["Zr", 0.3109, 0.3072, 0.9368], ["O", 0.1563, 0.8372, 0.6617], ["O", 0.7431, 0.4636, 0.8339], ["O", 0.833, 0.1443, 0.9616], ["O", 0.567, 0.9285, 0.8524], ["O", 0.7887, 0.3613, 0.8913], ["O", 0.1712, 0.331, 0.9627], ["O", 0.3528, 0.8172, 0.9078], ["O", 0.5033, 0.0034, 0.9647], ["O", 0.1178, 0.587, 0.7278], ["Zr", 0.0076, 0.1776, 0.6971], ["O", 0.5625, 0.1014, 0.906], ["O", 0.0183, 0.0101, 0.6678], ["Zr", 0.5244, 0.8806, 0.9353], ["O", 0.4092, 0.273, 0.7897], ["O", 0.9865, 0.3071, 0.7292], ["Zr", 0.2615, 0.1723, 0.8681], ["O", 0.1731, 0.5206, 0.8974], ["Zr", 0.9099, 0.0703, 0.9283], ["Zr", 0.6743, 0.491, 0.6951], ["O", 0.8309, 0.1525, 0.6665], ["Ta", 0.5852, 0.7622, 0.8723], ["O", 0.8695, 0.0326, 0.8373], ["Ta", 0.8657, 0.3925, 0.817], ["Zr", 0.8436, 0.58, 0.8709], ["O", 0.1533, 0.1471, 0.7198], ["O", 0.3165, 0.7432, 0.7666], ["Zr", 0.8009, 0.2882, 0.745], ["O", 0.7025, 0.9535, 0.9019], ["O", 0.3311, 0.1738, 0.9634], ["Zr", 0.2009, 0.0027, 0.6968], ["O", 0.9628, 0.7751, 0.8503], ["O", 0.0184, 0.5063, 0.962], ["O", 0.6622, 0.3418, 0.6657], ["O", 0.9756, 0.4851, 0.7786], ["O", 0.3245, 0.1434, 0.6658], ["O", 0.8411, 0.188, 0.7835], ["O", 0.3259, 0.0715, 0.739], ["Zr", 0.9533, 0.654, 0.7528], ["O", 0.2774, 0.8393, 0.8374], ["Zr", 0.4199, 0.7808, 0.8073], ["Zr", 0.1795, 0.4959, 0.763], ["O", 0.6291, 0.8154, 0.6656], ["Zr", 0.7915, 0.124, 0.8638], ["Zr", 0.4056, 0.9685, 0.8739], ["O", 0.7072, 0.3307, 0.7828], ["Zr", 0.4553, 0.6248, 0.6995], ["O", 0.4429, 0.2845, 0.9044], ["O", 0.3001, 0.8657, 0.7068], ["O", 0.6981, 0.6847, 0.8657], ["O", 0.4639, 0.0045, 0.7916], ["O", 0.6256, 0.1098, 0.7283], ["O", 0.4318, 0.1517, 0.8512], ["Ta", 0.1339, 0.6832, 0.6915], ["O", 0.6654, 0.3239, 0.9599], ["O", 0.0095, 0.5278, 0.6648], ["O", 0.4973, 0.507, 0.6667], ["O", 0.5219, 0.6854, 0.912], ["Zr", 0.7282, 0.826, 0.7507], ["O", 0.9179, 0.9781, 0.7753], ["O", 0.6415, 0.662, 0.7167], ["Zr", 0.1559, 0.6332, 0.9297], ["O", 0.5231, 0.8239, 0.7225], ["O", 0.8329, 0.6734, 0.9641], ["O", 0.0824, 0.799, 0.7867]]}, "definitions": "The barrier for holes is the channel's valence edge less the insulator's, and that for electrons is the insulator's conduction edge less the channel's. By our own rule, the glass's valence edge passes over one filled level for every 20 anions, which in oxides usually puts it 0.2 to 0.7 eV under the highest, and with nitrogen can put it further. Its conduction edge passes over up to as many empty levels that are spread over fewer than ten atoms.", "run_times": ["r²SCAN and HSE06 on the channel's crystal (8 atoms): 8 s on 16 vCPUs (Intel Xeon).", "melt, quench and vibrations of the glass with PET-MAD, 6 runs (93 atoms): 1,764 to 1,951 s each on 4 vCPUs (AMD EPYC).", "r²SCAN relaxation of the glass in the DFT code, 6 runs (93 atoms): 109 to 373 s each on 16 vCPUs (AMD EPYC, Intel Xeon).", "levels of the glass in the DFT code, once with HSE06 and twice with dielectric-dependent PBE0, 6 runs (93 atoms): 173 to 375 s each on 16 vCPUs (AMD EPYC).", "melt and quench of the insulator on the channel with PET-MAD, 10 runs (273 atoms): 661 to 1,506 s each on 16 vCPUs (AMD EPYC, Intel Xeon).", "r²SCAN relaxation of the stack in the DFT code, 10 runs (369 atoms): 159 to 1,036 s each on 16 vCPUs (AMD EPYC, Intel Xeon)."]}